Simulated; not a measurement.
{"formula": "FeRuRh6", "space_group": "P4/mmm", "property": "relaxed structure and formation energy", "method": {"name": "r²SCAN", "program": "dft", "known_error": "On magnetic metals in our tests, it missed measured formation enthalpies by 0.08 eV per atom and volumes by 2% on average. Its competing phases and elements may have used any of our builds. Put on one zero, their energies agreed within 0.13 meV per atom in nine of ten, but about one magnetic run in fifty ended in another state."}, "notes": ["A learned potential took the relaxation's first steps, and DFT finished it. No distortion of lower symmetry was looked for, except any that an order of spins or orbitals brings, so the crystal may be unstable against one.", "The hull is built from a list of measured and predicted phases of these elements, in the same method. Most of those were relaxed by a learned potential and then loosely by DFT, which in a few left the potential's cell as it was.", "In our tests the cohesive energies of 22 transition metals missed by 0.4 eV per atom on average, and a compound carries its elements' errors in proportion.", "The states at the Fermi level are averaged over about 0.1 eV.", "A label such as Rh1 counts that element's sites, in the structure's order.", "The formation energy is relative to ferromagnetic bcc Fe, hcp Ru and fcc Rh.", "Our list of phases has no other structure of this formula, so none was compared.", "r²SCAN puts the magnetic metals Cr, Fe and Co too low in energy beside many of their compounds, so one that has been made can seem unstable, most of all where that element is among its competing phases. In our tests, the formation energies of CoSb, Co₂P, Zr₂Co, HfCo₂, FeGe, FeSi and Cr₃Si lay about 0.1 to 0.2 eV per atom above measured ones, but those of Pt's alloys with Cr or Fe (CrPt₃, FePt, FePt₃ and Fe₃Pt) lay about as far below.", "r²SCAN can give a metal moments that are too large, or that the real one lacks, and can choose the wrong order."], "values": {"formation_energy_eV_per_atom": -0.047, "energy_above_hull_meV_per_atom": 18, "cohesive_energy_eV_per_atom": 5.5, "band_gap_eV": 0.0, "states_at_fermi_level_per_eV_per_atom": 0.83, "unenhanced_sommerfeld_coefficient_mJ_per_K2_per_mol_of_atoms": 1.96, "density_g_per_cm3": 11.84, "volume_Å3_per_atom": 13.58, "magnetic_order": "antiferromagnetic", "kind_of_order_is_decided_in_this_method": true, "net_moment_μB_per_formula_unit": 0.0, "dimensions_of_bonding": 3, "is_polar": false, "nearest_neighbours_Å": {"Fe–Rh": 2.67, "Rh–Rh": 2.67, "Ru–Rh": 2.67}, "neighbours": {"Fe": "12 Rh (4 at 2.67 and 8 at 2.69 Å) [cuboctahedron]", "Ru": "12 Rh at 2.67 Å [cuboctahedron]", "Rh1": "4 Fe at 2.67 Å and 8 Rh at 2.69 Å [cuboctahedron]", "Rh2": "8 Rh at 2.67 Å and 4 Ru at 2.67 Å [cuboctahedron]", "Rh3": "2 Ru at 2.67 Å, 8 Rh (6 at 2.67 and 2 at 2.69 Å) and 2 Fe at 2.69 Å [cuboctahedron]"}, "shortest_distances_of_other_pairs_Å": {"Fe–Fe": 3.78, "Ru–Ru": 3.78, "Fe–Ru": 3.8}, "lowest_mixture_of_other_formulas": [{"formula": "FeRh7", "space_group": "Fm-3m", "share_of_atoms": 0.667, "formation_energy_eV_per_atom": -0.065, "structure_is_from": "Alexandria"}, {"formula": "RuRh", "space_group": "P-3m1", "share_of_atoms": 0.25, "formation_energy_eV_per_atom": -0.008, "structure_is_from": "Alexandria"}, {"formula": "FeRh", "space_group": "Pm-3m", "share_of_atoms": 0.083, "formation_energy_eV_per_atom": -0.235, "structure_is_from": "the Materials Project"}], "energy_above_that_mixture_meV_per_atom": 18}, "structure": {"cell": {"a": 3.779, "c": 7.605}, "sites": [["Fe", "1a", 0, 0, 0], ["Ru", "1b", 0, 0, 0.5], ["Rh", "1c", 0.5, 0.5, 0], ["Rh", "1d", 0.5, 0.5, 0.5], ["Rh", "4i", 0, 0.5, 0.252]], "relaxed_in": "r²SCAN", "before_relaxation": {"source": "a calculated one from the Alexandria database", "space_group": "P4/mmm", "cell": {"a": 3.822, "c": 7.64}, "sites": [["Fe", "1a", 0, 0, 0], ["Ru", "1b", 0, 0, 0.5], ["Rh", "1c", 0.5, 0.5, 0], ["Rh", "1d", 0.5, 0.5, 0.5], ["Rh", "4i", 0, 0.5, 0.25]]}}, "run_times": {"relaxation_and_ground_state": ["The learned potential PET-OMat, first guess at the structure, which DFT may not use (8 atoms): 9 s on 4 vCPUs (AMD EPYC).", "r²SCAN single point, 11 runs: from 7 s (8 atoms, 294 k-points, light settings) to 36 s (8 atoms, 810 k-points, spin-polarised) on 4 vCPUs, summing to 2.5 min.", "r²SCAN single point, 4 runs (16 atoms, spin-polarised): from 7 s (150 k-points, light settings) to 27 s (400 k-points) on 16 vCPUs (AMD EPYC), summing to 60 s.", "r²SCAN relaxation, 3 runs (spin-polarised): from 15 s (8 atoms, 384 k-points, 5 steps) to 26 s (16 atoms, 192 k-points, 4 steps) on 16 vCPUs (AMD EPYC), summing to 60 s.", "r²SCAN single point with band energies (16 atoms, 400 k-points, bands at 166 k-points, spin-polarised): 46 s on 16 vCPUs (AMD EPYC).", "Together these used 55 vCPU-minutes."]}}